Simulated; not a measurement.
{"formula": "ThPb3", "space_group": "Pm-3m", "property": "Bader charges", "method": {"name": "r²SCAN, with Bader's analysis of the density", "program": "our DFT code", "known_error": "In our tests on over 100 crystals, our DFT code's and VASP's mean charges of an element differed by 0.01 e in the median, and by about 0.3 e at most, in perchlorates, where our DFT code's match a calculation with all the electrons."}, "notes": ["A Bader charge is not an oxidation state: in a salt it's usually smaller, and in an alloy it also counts how the atoms share the space.", "Our own script averages the atoms' charges, and gives any maximum of the density on a bond between two like atoms of a non-metal or metalloid to those atoms.", "Electrons between the atoms, as in an electride, count as an atom's unless the density has a maximum there.", "The values leave out spin–orbit coupling."], "caution": "The crystal's structure or ground state is in some doubt; see the notes after the results.", "structure": {"cell": {"a": 4.894}, "sites": [["Th", "1a", 0, 0, 0], ["Pb", "3c", 0, 0.5, 0.5]], "relaxed_in": "r²SCAN", "starting_structure": "a measured one from the Crystallography Open Database"}, "values": {"mean_charges_e": {"Th": 1.55, "Pb": -0.52}, "mean_basin_volumes_Å3": {"Th": 26.0, "Pb": 30.4}}, "ground_state": {"method": "r²SCAN", "program": "our DFT code", "energy_above_hull_meV_per_atom": 0, "magnetic_order": "none"}, "notes_on_the_results": {"notes": ["The remaining notes are on the crystal's structure and ground state.", "Spin–orbit coupling takes the ground state's density of states at the Fermi level from 0.76 to 0.95 per eV per atom. So large a change may come from a sharp peak, and is then unreliable."]}, "run_times": {"this_property": ["Our DFT code, r²SCAN single point with Bader charges (4 atoms, 2,048 k-points): 9 s on 4 vCPUs (AMD EPYC)."]}}